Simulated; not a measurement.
{"property": "how strain changes a point defect's energies", "host": "C54 TiSi2", "formula": "TiSi2", "defect": "Ir on a site of Ti", "symbol": "Ir_Ti", "method": "Plane-wave PAW DFT, in a supercell of 96 sites with 4×4×4 k-points, Methfessel–Paxton smearing of 0.2 eV and the defect's own symmetry, at 0 K and without vibrations, dispersion or spin–orbit coupling. It started on that site and was rattled and relaxed, and no other site was searched. PBEsol relaxed the atoms to 0.005 eV/Å without strain, and to 0.01 at each strain of the series. r²SCAN and RPBE each moved the atoms again, without strain. Each method has its own lattice and elastic constants, and its cutoff's middle is 390 eV in PBEsol, 570 eV in r²SCAN and 390 eV in RPBE. Each relaxed cell was searched for lower electronic states of that symmetry. A strained one starts from the unstrained structure and magnetic order, so another form may come lower under strain. Dipoles come from the stress less the perfect supercell's, averaged over the defect's own symmetry.", "known_error": "On about 4×4×4 k-points the main method (PBEsol, or RPBE in Fe, Co and Ni) missed 63 measured volumes of solutes and vacancies in elemental metals by just over 25% of their mean size on average, with every clear sign right, which narrowly fails a mark that was set beforehand. It was worst in iron and for both vacancies that were checked, whose contractions came out about twice the measured ones. No compound was checked. The series' departures from straight lines depend on the k-mesh, and are unsure.", "definitions": "Strain and stress are positive in tension. The conventional cell's a lies along x and its b in the plane of x and y, and tensors are listed as xx, yy, zz, yz, xz and xy. The elastic dipole is minus the formation energy's slope in the strain, with the atoms' chemical potentials fixed. The relaxation volume is that energy's slope in the pressure, where 1 Å³ is 6.24 meV/GPa. It's the crystal's change of volume at a fixed number of sites. An atom's listed neighbours are only its nearest, and may leave out bonds that are over about a tenth longer. Under biaxial strain the crystal is a film on the named plane with a free face, and under uniaxial stress a bar along the named direction with free sides, both by linear elasticity.", "notes": ["In this host the slopes under biaxial strain or uniaxial stress may depend on the k-mesh. In three of eight repeats on a finer k-mesh in non-cubic metals, a single defect's slope under biaxial strain or uniaxial stress moved by 12 to 17%, while its volume held."], "host_crystal": {"space_group": "Fddd", "a_b_c_Å": {"PBEsol": [4.761, 8.179, 8.499], "r²SCAN": [4.779, 8.228, 8.52], "RPBE": [4.836, 8.321, 8.611]}, "volume_per_atom_Å3": {"PBEsol": 13.79, "r²SCAN": 13.96, "RPBE": 14.44}, "bulk_modulus_GPa": {"PBEsol": 151, "r²SCAN": 147, "RPBE": 133}, "elastic_constants_in_PBEsol_GPa": {"C11": 336, "C12": 31, "C13": 87, "C22": 338, "C23": 27, "C33": 428, "C44": 76, "C55": 111, "C66": 124}}, "structure_in_PBEsol": {"point_group_within_0.04_Å": "222", "in_words": "One Ir has 4 Si at 2.54 Å and 6 Si at 2.80 to 2.82 Å, and lies on a site of Ti, which in the perfect crystal has 10 neighbours at a mean 2.66 Å.", "nearest_atoms_Å": ["Ir 0.00 0.00 0.00", "Si -1.21 0.76 -2.10", "Si 1.21 0.76 2.10", "Si -1.21 -0.76 2.10", "Si 1.21 -0.76 -2.10", "Si -2.44 -1.38 -0.03", "Si -2.44 1.38 0.03", "Si 2.44 -1.38 0.03", "Si 2.44 1.38 -0.03", "Si 0.00 -2.82 0.00", "Si 0.00 2.82 0.00"]}, "Bader_charges_and_volumes_in_PBEsol": "Ir -1.29 e and 20.4 Å³; the perfect host's Si -0.54 e and 15.6 Å³; the perfect host's Ti +1.08 e and 10.2 Å³", "elastic_dipole_eV": {"PBEsol": [-5.7, -3.1, -4.7, 0.0, 0.0, 0.0], "r²SCAN": [-6.5, -2.2, -5.5, 0.0, 0.0, 0.0], "RPBE": [-5.5, -2.0, -4.9, 0.0, 0.0, 0.0]}, "relaxation_volume_Å3": {"PBEsol": -4.7, "r²SCAN": -4.9, "RPBE": -4.7}, "slopes_of_the_formation_energy": {"meV_per_%_of_biaxial_strain": {"(0 0 1)": {"PBEsol": 75, "r²SCAN": 73, "RPBE": 61}}, "meV_per_%_of_strain_under_uniaxial_stress": {"[1 0 0]": {"PBEsol": 45, "r²SCAN": 53, "RPBE": 44}}}, "agreement_of_the_methods": "Each of the defect's volumes and slopes has 3 methods. Of the 3 that aren't close to zero, they agree on every sign, and their range is a median 17% of the largest size.", "series_in_PBEsol": {"hydrostatic_pressure": {"volume_change_%": [-1.5, 0.0, 1.5], "pressure_GPa": [2.35, 0.0, -2.19], "defect": {"change_in_formation_energy_meV": [-67, 0, 65], "mean_distance_from_Ir_to_its_10_nearest_Si_Å": [2.687, 2.701, 2.714]}}, "biaxial_strain_on_(0 0 1)": {"strain_%": [-2.0, -1.0, 0.0, 1.0, 2.0], "stress_GPa": [-7.89, -3.73, 0.0, 3.33, 6.28], "volume_change_per_unit_strain": 1.73, "defect": {"change_in_formation_energy_meV": [-191, -86, 0, 64, 109], "mean_distance_from_Ir_to_its_10_nearest_Si_Å": [2.66, 2.68, 2.701, 2.722, 2.743]}}, "uniaxial_stress_along_[1 0 0]": {"strain_%": [-1.0, 0.0, 1.0], "stress_GPa": [-3.27, 0.0, 3.06], "volume_change_per_unit_strain": 0.73, "defect": {"change_in_formation_energy_meV": [-50, 0, 41], "mean_distance_from_Ir_to_its_10_nearest_Si_Å": [2.692, 2.701, 2.71]}}}, "run_times": ["PBEsol relaxation, in the DFT code (96 atoms): 21 s on 32 vCPUs (Intel Xeon).", "PBEsol relaxation and search for lower states of the perfect supercell, in the DFT code (96 atoms): 91 s on 32 vCPUs (AMD EPYC).", "PBEsol relaxation and search for lower states, in the DFT code (96 atoms): 154 s on 32 vCPUs (AMD EPYC).", "PBEsol relaxations and searches for lower states under strain of the perfect supercell, in the DFT code, 3 runs (96 atoms): 197 to 378 s each on 32 vCPUs (AMD EPYC).", "PBEsol relaxations and searches for lower states under strain, in the DFT code, 3 runs (96 atoms): 321 to 1,560 s each on 32 vCPUs (AMD EPYC, Intel Xeon).", "r²SCAN relaxation and search for lower states of the perfect supercell, in the DFT code (96 atoms): 141 s on 32 vCPUs (AMD EPYC).", "r²SCAN relaxation and search for lower states, in the DFT code (96 atoms): 229 s on 32 vCPUs (AMD EPYC).", "RPBE relaxation and search for lower states of the perfect supercell, in the DFT code (96 atoms): 89 s on 32 vCPUs (AMD EPYC).", "RPBE relaxation and search for lower states, in the DFT code (96 atoms): 536 s on 32 vCPUs (Intel Xeon)."]}